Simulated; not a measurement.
{"formula": "PtAsS", "space_group": "P2_13", "property": "relaxed structure and formation energy", "method": {"name": "r²SCAN", "program": "our DFT code", "known_error": "On compounds other than oxides and halides in our tests, it missed measured formation enthalpies by 0.06 eV per atom and volumes by 1.6% on average. Its competing phases and elements may have used any of our builds. Put on one zero, their energies agreed within 0.13 meV per atom in nine of ten, but about one magnetic run in fifty ended in another state."}, "notes": ["A learned potential took the relaxation's first steps, and DFT finished it. No distortion of lower symmetry was looked for, except any that an order of spins or orbitals brings, so the crystal may be unstable against one.", "The values with spin–orbit coupling rest on a further run, with no atom moved. All the others leave it out. In our tests on six compounds, our DFT code and VASP differed by 0.01 eV per atom on average in the coupling's effect on the formation energy.", "The hull is built from a list of measured and predicted phases of these elements, in the same method. Most of those were relaxed by a learned potential and then loosely by DFT, which in a few left the potential's cell as it was.", "In our tests the cohesive energies of 22 transition metals missed by 0.4 eV per atom on average, and a compound carries its elements' errors in proportion.", "The states at the Fermi level are averaged over about 0.1 eV.", "The formation energy is relative to fcc Pt, black As (not its usual form) and orthorhombic S₈.", "Our list of phases has no other structure of this formula, so none was compared.", "The relaxed crystal is itself among the listed phases, one from the Materials Project."], "values": {"formation_energy_eV_per_atom": -0.449, "energy_above_hull_meV_per_atom": 72, "cohesive_energy_eV_per_atom": 4.28, "band_gap_eV": 0.0, "states_at_fermi_level_per_eV_per_atom": 0.54, "unenhanced_sommerfeld_coefficient_mJ_per_K2_per_mol_of_atoms": 1.26, "density_g_per_cm3": 9.35, "volume_Å3_per_atom": 17.88, "magnetic_order": "none", "formation_energy_with_spin_orbit_eV_per_atom": -0.432, "band_gap_with_spin_orbit_eV": 0.0, "states_at_fermi_level_with_spin_orbit_per_eV_per_atom": 0.54, "dimensions_of_bonding": 3, "is_polar": false, "nearest_neighbours_Å": {"As–S": 2.31, "Pt–As": 2.49}, "neighbours": {"Pt": "3 As at 2.49 Å and 3 S at 2.53 Å [PtAs₃S₃ octahedron, angles 85 to 95°]", "As": "1 S at 2.31 Å and 3 Pt at 2.49 Å", "S": "1 As at 2.31 Å and 3 Pt at 2.53 Å"}, "lowest_mixture_of_other_formulas": [{"formula": "PtAs2", "space_group": "Pa-3", "share_of_atoms": 0.5, "formation_energy_eV_per_atom": -0.592, "structure_is_from": "the Materials Project"}, {"formula": "PtS2", "space_group": "P-3m1", "share_of_atoms": 0.5, "formation_energy_eV_per_atom": -0.45, "structure_is_from": "the Materials Project"}], "energy_above_that_mixture_meV_per_atom": 72}, "structure": {"cell": {"a": 5.987}, "sites": [["Pt", "4a", 0.0018, 0.0018, 0.0018], ["As", "4a", 0.6145, 0.6145, 0.6145], ["S", "4a", 0.3919, 0.3919, 0.3919]], "relaxed_in": "r²SCAN", "before_relaxation": {"source": "a calculated one from the Materials Project", "space_group": "P2_13", "cell": {"a": 6.018}, "sites": [["Pt", "4a", 0.0016, 0.0016, 0.0016], ["As", "4a", 0.6147, 0.6147, 0.6147], ["S", "4a", 0.3906, 0.3906, 0.3906]]}}, "notes_on_the_results": {"notes": ["Through its 3 S, Pt shares corners with 6 Pt (Pt–S–Pt 114°). That count leaves out As.", "No lower state came from starting with parallel or opposed spins."]}, "run_times": {"relaxation_and_ground_state": ["The learned potential PET-MAD, first guess at the structure, which DFT may not use (12 atoms): 19 s on 4 vCPUs (AMD EPYC).", "Our DFT code, r²SCAN single point, 12 runs: from 9 s (12 atoms, 250 k-points, light settings) to 2.9 min (12 atoms, 250 k-points, spin-polarised, light settings) on 4 vCPUs, summing to 11 min.", "Our DFT code, r²SCAN relaxation (12 atoms, 250 k-points, 5 steps): 30 s on 4 vCPUs (Intel Xeon 6975P-C).", "Our DFT code, r²SCAN single point with band energies (12 atoms, 250 k-points, bands at 69 k-points): 16 s on 4 vCPUs (AMD EPYC 9R45).", "Our DFT code, r²SCAN single point with density of states (12 atoms, 5×5×5 k-mesh, 10×10×10 k-mesh for the density of states): 23 s on 4 vCPUs (Intel Xeon 6975P-C).", "Our DFT code, r²SCAN+SOC single point with density of states (12 atoms, 5×5×5 k-mesh, 10×10×10 k-mesh for the density of states): 77 s on 4 vCPUs (Intel Xeon 6975P-C).", "Together these used 53 vCPU-minutes."]}}